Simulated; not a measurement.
{"formula": "BaAs", "space_group": "C2/m", "property": "Bader charges", "method": {"name": "r²SCAN+rVV10, with Bader's analysis of the density", "program": "our DFT code", "known_error": "In our tests on over 100 crystals, our DFT code's and VASP's mean charges of an element differed by 0.01 e in the median, and by about 0.3 e at most, in perchlorates, where our DFT code's match a calculation with all the electrons."}, "notes": ["A Bader charge is not an oxidation state: in a salt it's usually smaller, and in an alloy it also counts how the atoms share the space.", "Our own script averages the atoms' charges, and gives any maximum of the density on a bond between two like atoms of a non-metal or metalloid to those atoms."], "caution": "The crystal's structure or ground state is in some doubt; see the notes after the results.", "structure": {"cell": {"a": 11.557, "b": 4.567, "c": 5.058, "beta": 99.04}, "sites": [["Ba", "4i", 0.1262, 0, 0.2301], ["As", "4i", 0.4115, 0, 0.3236]], "relaxed_in": "r²SCAN+rVV10", "starting_structure": "a calculated one from the Alexandria database"}, "values": {"mean_charges_e": {"Ba": 1.26, "As": -1.26}, "mean_basin_volumes_Å3": {"Ba": 28.9, "As": 37.0}}, "ground_state": {"method": "r²SCAN+rVV10", "program": "our DFT code", "energy_above_hull_meV_per_atom": 38, "magnetic_order": "none"}, "notes_on_the_results": {"notes": ["The remaining notes are on the crystal's structure and ground state.", "Another structure of this formula, one built by analogy with a form of SrAs, in space group P-62m, lies 37 meV per atom below the crystal.", "In r²SCAN+rVV10, a gap as narrow as this crystal's is often half the real one, or less."]}, "run_times": {"this_property": ["Our DFT code, r²SCAN+rVV10 single point with Bader charges (4 atoms, 320 k-points): 8 s on 4 vCPUs (AMD EPYC)."]}}